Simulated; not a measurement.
{"formula": "Zr3Pd3Al2", "space_group": "P6_3/mcm", "property": "Bader charges", "method": {"name": "r²SCAN, with Bader's analysis of the density", "program": "our DFT code", "known_error": "In our tests on over 100 crystals, our DFT code's and VASP's mean charges of an element differed by 0.01 e in the median, and by about 0.3 e at most, in perchlorates, where our DFT code's match a calculation with all the electrons."}, "notes": ["A Bader charge is not an oxidation state: in a salt it's usually smaller, and in an alloy it also counts how the atoms share the space.", "Our own script averages the atoms' charges, and gives any maximum of the density on a bond between two like atoms of a non-metal or metalloid to those atoms.", "Electrons between the atoms, as in an electride, count as an atom's unless the density has a maximum there."], "values": {"mean_charges_e": {"Zr": 1.38, "Pd": -2.09, "Al": 1.07}, "mean_basin_volumes_Å3": {"Zr": 16.2, "Pd": 24.4, "Al": 10.5}}, "structure": {"cell": {"a": 7.896, "c": 5.295}, "sites": [["Zr", "6g", 0.2536, 0, 0.25], ["Pd", "6g", 0.5973, 0, 0.25], ["Al", "4d", "1/3", "2/3", 0]], "relaxed_in": "r²SCAN", "starting_structure": "a calculated one from the Alexandria database"}, "ground_state": {"method": "r²SCAN", "program": "our DFT code", "energy_above_hull_meV_per_atom": 30, "magnetic_order": "none"}, "run_times": {"this_property": ["Our DFT code, r²SCAN single point with Bader charges (16 atoms, 490 k-points): 15 s on 16 vCPUs (AMD EPYC)."]}}